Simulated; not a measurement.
{"formula": "Mg2CrRh5B2", "space_group": "P4/mbm", "property": "vacancy", "of": {"defect": "B vacancy", "charge": 0}, "method": {"name": "r²SCAN supercell, relaxed in a fixed cell", "program": "dft", "known_error": "In 25 pure metals the vacancy's energy was 0.3 eV from the measured one on average and up to 1.1 eV off; no alloy or metallic compound was checked, and of magnetic compounds only two oxides, whose O vacancies were 0.3 and 0.9 eV too high."}, "notes": ["It is in an antiferromagnetic supercell of 80 atoms that repeats every 11.0 Å.", "In the compound the chemical potential of B is at most its element's, and wherever it is lower, the vacancy costs less by as much.", "The remaining notes are on the crystal's structure and ground state.", "r²SCAN can give a metal moments that are too large, or that the real one lacks, and can choose the wrong order."], "caution": "Some of these results are doubtful; see the notes after them.", "structure": {"cell": {"a": 9.399, "c": 2.897}, "sites": [["Mg", "4g", 0.1769, 0.6769, 0], ["Cr", "2a", 0, 0, 0], ["Rh", "2c", 0, 0.5, 0.5], ["Rh", "8j", 0.0711, 0.2176, 0.5], ["B", "4g", 0.3756, 0.8756, 0]], "relaxed_in": "r²SCAN", "starting_structure": "a calculated one from the Materials Cloud three-dimensional crystals database, as copied in the data set Massive Atomic Diversity"}, "values": {"formation_energy_with_its_atom_put_in_its_element_eV": 1.69, "the_same_with_no_atom_moved_eV": 1.87, "element_as": "α-rhombohedral B (space group R-3m)", "change_of_net_moment_muB": 0.3}, "ground_state": {"method": "r²SCAN", "program": "dft", "energy_above_hull_meV_per_atom": 0, "magnetic_order": "antiferromagnetic"}, "notes_on_the_results": {"notes": ["The energy with no atom moved is rough, since it adds the gain by relaxing as found on the relaxation's coarser k-points.", "Relaxing moves the nearest atoms: 6 Rh by under 0.01 Å on average.", "The final run's finer k-points lowered the vacancy's energy by 0.18 eV, which is included. A learned potential (PET-OMat) gave DFT its first guess, and found no other low minimum by pushing the atoms around this vacancy."]}, "run_times": {"this_property": ["The learned potential PET-OMat, relaxations of a supercell with a vacancy (79 atoms, 1 defect position): 30 s on 16 vCPUs (AMD EPYC).", "r²SCAN relaxation in a fixed cell, 2 runs (3×3×3 k-mesh, spin-polarised, 4 steps): 76 s (80 atoms) and 1.7 min (79 atoms) on 16 vCPUs (AMD EPYC).", "r²SCAN single point, 4 runs (spin-polarised): from 14 s (40 atoms, 54 k-points) to 3.5 min (79 atoms, 144 k-points) on 16 vCPUs (AMD EPYC), summing to 5.8 min.", "Together these used 2.5 vCPU-hours.", "Its runs, timed or not, include those on the perfect crystal, but not any shared ones behind its element's energy."]}}